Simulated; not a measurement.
{"formula": "BaCo2Ge2", "space_group": "I4/mmm", "property": "Raman spectrum", "method": {"name": "harmonic modes at Γ, from force constants by displacements in r²SCAN", "program": "The DFT code, with our own scripts for the modes and their symmetries", "known_error": "In our tests on 8 metals, half of 23 measured Raman lines were met within 2.1%, but three were 13 to 15% off."}, "notes": ["Only a few kinds of bond are examined in naming a mode's motion, so it may also stretch others.", "The lines' areas aren't calculated.", "The magnetic order has less symmetry than the atoms, and the modes are averaged over its domains, so any splitting that it causes is left out.", "Scattering by magnons is left out.", "The k-points can move a metal's low modes far: in our tests a denser mesh raised one by half in one metal, and made a large imaginary one real in another.", "The remaining notes are on the crystal's structure and ground state.", "r²SCAN puts the magnetic metals Cr, Fe and Co too low in energy beside many of their compounds, so one that has been made can seem unstable, most of all where that element is among its competing phases.", "r²SCAN can give a metal moments that are too large, or that the real one lacks, and can choose the wrong order."], "caution": "Some of these results are doubtful; see the notes after them.", "structure": {"cell": {"a": 4.107, "c": 11.963}, "sites": [["Ba", "2a", 0, 0, 0], ["Co", "4d", 0, 0.5, 0.25], ["Ge", "4e", 0, 0, 0.3439]], "relaxed_in": "r²SCAN", "starting_structure": "a calculated one from the Materials Project"}, "values": {"lines_allowed_by_symmetry": 4, "strongest_line_cm-1": null, "strongest_line_percent_of_area": null, "strongest_line_efficiency_1e-9_per_cm_per_sr": null, "total_efficiency_1e-9_per_cm_per_sr": null, "lines": [{"frequency_cm-1": 114, "symmetry": "Eg", "kinetic_energy_and_motion": "Ge 56%, Co 44%"}, {"frequency_cm-1": 183, "symmetry": "A1g", "kinetic_energy_and_motion": "Ge 100%"}, {"frequency_cm-1": 192, "symmetry": "B1g", "kinetic_energy_and_motion": "Co 100%"}, {"frequency_cm-1": 272, "symmetry": "Eg", "kinetic_energy_and_motion": "Co 56%, Ge 44%; stretches Co–Ge"}], "optical_modes_by_where_symmetry_allows_them": {"Raman": "A1g + B1g + 2Eg", "infrared": "2A2u + 2Eu"}}, "ground_state": {"method": "r²SCAN", "program": "dft", "energy_above_hull_meV_per_atom": 53, "magnetic_order": "antiferromagnetic"}, "notes_on_the_results": {"notes": ["In r²SCAN the crystal has no gap, so any laser would be in resonance.", "A separate calculation of its harmonic spectrum, by frozen waves, found no imaginary mode at its own wavevectors.", "The remaining notes are on the crystal's structure and ground state.", "In its magnetic order, a distortion strains the crystal by up to 0.6%, which is averaged out in the structure that is given."]}, "run_times": {"this_property": ["r²SCAN finite-difference Γ-point phonons with their ground state (10 atoms, 560 k-points, spin-polarised): 17 min on 16 vCPUs (AMD EPYC)."]}}